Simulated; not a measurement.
{"formula": "Mg2Nb2Ir3", "space_group": "R-3m", "property": "optical response and colour of a metal", "method": {"name": "r²SCAN", "program": "dft", "known_error": "In our tests on 21 metals, its reflectance near 633 nm missed the measured one by 4 percentage points in the median, but by 19 to 28 in copper, TiN and AuAl₂, and in an earlier test by 38 in VN."}, "notes": ["The spectrum is that of independent particles, without local fields or spin–orbit coupling. The free electrons' damping isn't calculated, but taken as 0.1 eV. The transitions between bands are smeared by 0.1 eV, and their lifetimes, which would smooth peaks and dips, are left out.", "A reflectance is a flat surface's at normal incidence, and the colour is that of its mirror reflection in daylight. They and ε are means over polarisations. The film is free-standing and has that mean ε, and the sunlight is AM1.5G. The sphere is far smaller than the wavelength, and a value for a range is a mean over photon energy. The dip is the lowest clear local minimum from 390 to 750 nm, and its place is only rough.", "The lowest plasmon is taken as the first energy at which ε₁ rises through zero with an ε₂ under 2, or under 5 if that zero is sharp. The strongest peak of energy loss can lie far higher. Over 8 eV ε₁ often grazes zero, so the plasmon can be many eV wide, and another zero could have counted. Its energy hasn't been tested against measurement."], "values": {"unscreened_plasma_energy_of_free_electrons_eV": 3.49, "least_unscreened_plasma_energy_over_polarisations_eV": 3.14, "polarisation_of_plasmon_and_onset": "across c", "lowest_plasmon_eV": 15.28, "interband_onset_eV": null, "reflectance_percent": {"450 nm": 49, "550 nm": 48, "633 nm": 51, "650 nm": 51}, "permittivity_at_633_nm": {"ε1": 9.7, "ε2": 22}, "dip_in_reflectance": {"wavelength_nm": 420, "reflectance_percent": 46}, "interband_ε2": {"0.5 eV": 45, "0.75 eV": 26, "1 eV": 18, "1.25 eV": 13, "1.5 eV": 18, "2 eV": 21, "3 eV": 19, "5 eV": 13}, "colour_CIELAB": {"L*": 75, "a*": 2, "b*": 0, "C*": 2}, "sunlight_absorbed_by_an_opaque_piece_percent": 50, "daylight_through_a_10_nm_film_percent": 23, "width_of_hyperbolic_range_eV": 0.0, "absorption_of_a_small_sphere_in_water_um2_per_um3": {"400 to 700 nm": 9.4, "700 to 1350 nm": 4.4}, "mean_interband_ε2_from_800_to_2500_nm": 21}, "structure": {"cell": {"a": 4.449, "c": 21.589}, "sites": [["Mg", "6c", 0, 0, 0.1324], ["Nb", "6c", 0, 0, 0.3837], ["Ir", "3a", 0, 0, 0], ["Ir", "6c", 0, 0, 0.262]], "relaxed_in": "r²SCAN", "starting_structure": "a calculated one from the Alexandria database"}, "ground_state": {"method": "r²SCAN", "program": "dft", "energy_above_hull_meV_per_atom": 53, "magnetic_order": "none"}, "notes_on_the_results": {"notes": ["The free electrons' plasma energy is 3.49 eV (3.7 across c and 3.1 along c). The plasmon is given for light polarised across c, where the crystal conducts best. That polarisation's ε₁ first rises through zero at 0.92 eV, but with an ε₂ of 28 that is too damped to count as a plasmon. The lowest zero that is sharp, or has little loss, is the plasmon at 15.28 eV.", "Up to 8 eV, the mean ε₂ of the transitions between bands has local peaks of 47 at 0.4 eV, 23 at 1.8 eV and 24 at 3.5 eV. For light polarised across c, the ε₂ of the transitions between bands is already over 1 at 0.3 eV, the lowest energy that is looked at, so no onset is given. A clear window, in which it stays under 1 just above the plasmon, is looked for only where the plasmon lies under 5 eV.", "At 633 nm, depending on the polarisation, it reflects 52% across c and 47% along c, a contrast of 5 points.", "Between 0.5 and 5 eV, a small sphere of it in water absorbs with its most prominent peak at 1.16 eV, where its cross-section for each volume is 4.9 μm² per μm³ and ε is 5.5 + 18i for the polarisation that absorbs most. By 5 eV that cross-section has risen further, to 41. The sphere's plasmon needs ε₁ near −3.5 and a small ε₂.", "From 3.58 eV to 5.11 eV, ε₁ is negative for one polarisation and positive for another. But to count as hyperbolic it has to be larger in size than ε₂ in both, and no such range is 0.05 eV wide. Within that stretch it comes nearest at 4.88 eV, where ε is −5.6 + 11i across c and 4.2 + 14i along c."]}, "run_times": {"this_property": ["r²SCAN single point with independent-particle optics (7 atoms, 500 k-points, 111 bands, k·p interpolation between the k-points): 52 s on 4 vCPUs (AMD EPYC)."]}}